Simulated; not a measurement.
{"formula": "Sc6CrGa2", "space_group": "P-62m", "property": "magnetic ground state among collinear orders", "method": {"name": "r²SCAN", "program": "dft", "known_error": "On metals of V to Ni other than oxides and halides in our tests, it told rightly whether a magnet has a net moment or is an antiferromagnet in 82 of 96, made strong magnets' net moments 14% too large on average, and gave moments to 13 of 22 that have no magnetic order. Its competing phases and elements may have used any of our builds. Put on one zero, their energies agreed within 0.13 meV per atom in nine of ten, but about one magnetic run in fifty ended in another state."}, "notes": ["The moments are spins alone, and a site's is that within a sphere whose radius is about 0.4 of its atom's shortest bond.", "A label such as Sc1 counts that element's sites, in the structure's order.", "Moments that are too large can reverse the polarisation's sign, as they do in iron.", "r²SCAN puts the magnetic metals Cr, Fe and Co too low in energy beside many of their compounds, so one that has been made can seem unstable, most of all where that element is among its competing phases.", "In our tests r²SCAN made most magnetic metals' net moments too large, a few by over half. A weak moment can be several times too large, and even a large one may not be real."], "caution": "Some of these results are doubtful; see the notes after them.", "structure": {"cell": {"a": 7.885, "c": 3.558}, "sites": [["Sc", "3f", 0.3962, 0, 0], ["Sc", "3g", 0.7313, 0, 0.5], ["Cr", "1a", 0, 0, 0], ["Ga", "2d", "1/3", "2/3", 0.5]], "relaxed_in": "r²SCAN", "starting_structure": "a calculated one from the Alexandria database"}, "values": {"magnetic_order": "ferromagnetic", "kind_of_order_is_decided_in_this_method": true, "net_moment_μB_per_formula_unit": 1.15, "magnetisation_T": 0.07, "site_moments_μB": {"Sc1": -0.3, "Sc2": -0.18, "Cr": 3.41, "Ga": 0.09}, "spin_polarisation_at_fermi_level_percent": -59, "list_of_orders": [{"order": "parallel spins", "energy_meV_per_magnetic_atom": 0}, {"order": "spins opposed in none of the Cr–Cr pairs at 3.56 Å and 1/3 at 7.88 Å", "energy_meV_per_magnetic_atom": 94}, {"order": "spins opposed in none of the Cr–Cr pairs at 3.56 Å and 2/3 at 7.88 Å", "energy_meV_per_magnetic_atom": 177}, {"order": "spins opposed in half of the Cr–Cr pairs at 3.56 Å and none at 7.88 Å", "energy_meV_per_magnetic_atom": 201}, {"order": "spins opposed in all of the Cr–Cr pairs at 3.56 Å and none at 7.88 Å", "energy_meV_per_magnetic_atom": 389}]}, "ground_state": {"method": "r²SCAN", "program": "dft", "energy_above_hull_meV_per_atom": 53}, "notes_on_the_results": {"notes": ["By their coarse meshes of k-points, the list's energies can be several meV off.", "The polarisation is averaged over about 0.1 eV, and is negative since it favours the minority spin.", "The opposed moments on Sc are too small to count in the order's name, and over 0.5 μB they would make it ferrimagnetic.", "This is the lowest state found from eight collinear starts. The list's distances and energies, per Cr, are from rougher runs with fewer k-points, on the structure relaxed from parallel spins. With the two compared states relaxed and with the full k-points, the best other state of short period (spins opposed in none of the pairs at 3.56 Å and 2/3 at 7.88 Å) lies 174 meV per Cr higher. An order that turns over less often, as with two layers up and two down, or unevenly, as with one spin in four, lies closer to parallel spins, at +94 meV per Cr in the rougher runs, but isn't counted as the best other state. The list leaves out further states, from +289 up."]}}